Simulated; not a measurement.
{"formula": "Mn2GeO4", "space_group": "Pnma", "property": "surface energy and band edges", "of": {"face": "(1 1 0)", "termination": "2 O, with GeO at 0.22 Å beneath it as cut"}, "method": {"name": "r²SCAN+U (U = 1.7 eV on Mn) on a slab, with HSE06 for the band edges that are marked so", "program": "dft", "known_error": "Magnets with a gap are untested, and on ten faces of other crystals ionisation energies were on average 0.8 eV too low in r²SCAN and 0.4 eV off in HSE06, and up to 1.7 and 1.1 too low. No slab in those tests had a U."}, "notes": ["The slab was started in the crystal's magnetic order, and no other was tried at the face.", "The band edges are the crystal's own, and leave out the face's states in the gap.", "The moments are sizes, for each element's outermost atoms, however deep those lie. Each is within a sphere whose radius is about 0.4 of its atom's shortest bond, so a change in that bond at the face changes the value by that alone.", "The cut breaks 12.7 Mn–O (2.15 to 2.35 Å) and 6.4 Ge–O (1.77 to 1.79 Å) bonds per nm², for the two new faces together.", "With a U, the d or f electrons at a face may have several states, and no other was sought.", "The slab is bare and stoichiometric. A learned potential (PET-OMat) chose its cut and starting positions, from which r²SCAN+U relaxed it, with its middle held. A reconstruction may have been missed.", "The remaining notes are on the crystal's structure and ground state.", "In our tests on oxides of divalent Mn or Ni, the gap in r²SCAN with a U was mostly too narrow, by up to 1.8 eV.", "r²SCAN+U can choose the wrong magnetic order, or give one to a crystal that really has none."], "caution": "Some of these results are doubtful; see the notes after them.", "values": {"surface_energy_J_per_m2": 1.34, "ionisation_energy_eV": 5.75, "electron_affinity_eV": 3.86, "ionisation_energy_hse06_eV": 6.38, "electron_affinity_hse06_eV": 3.5, "gap_at_face_eV": 1.27, "empty_surface_states_below_conduction_bottom_eV": 0.61, "tensile_surface_stress_averaged_over_directions_N_per_m": 2.6, "outer_atoms_move_out_from_slab_middle_A": {"O": {"least": -0.69, "greatest": -0.42}}, "moment_within_spheres_of_topmost_atoms_μB": {"Mn": 3.08}, "their_moment_within_spheres_in_the_crystal_μB": {"Mn": 4.23}}, "structure": {"cell": {"a": 10.704, "b": 6.311, "c": 5.067}, "sites": [["Mn", "4a", 0, 0, 0], ["Mn", "4c", 0.2201, 0.25, 0.489], ["Ge", "4c", 0.4031, 0.25, 0.9341], ["O", "4c", 0.0537, 0.25, 0.7198], ["O", "4c", 0.4064, 0.25, 0.2775], ["O", "8d", 0.1652, 0.5295, 0.2743]], "relaxed_in": "r²SCAN+U (U = 1.7 eV on Mn)", "starting_structure": "a calculated one from the Materials Project", "slab": {"atoms": 84, "thickness_A": 16.3, "surface_cell": {"a": 5.07, "b": 12.43, "gamma": 90.0}}}, "ground_state": {"method": "r²SCAN+U", "program": "dft", "energy_above_hull_meV_per_atom": 0, "magnetic_order": "antiferromagnetic"}, "notes_on_the_results": {"notes": ["Relaxing forms new Ge–O bonds of 1.93 Å in place of severed ones.", "It moves Ge atoms by up to 1.1 Å, so the values are of a face that has rearranged, and may no longer end as it was cut.", "Another cut of this face, which the learned potential puts about as low or lower, wasn't calculated to the end or failed a check."]}, "run_times": {"this_property": ["The learned potential PET-OMat, first guess at the structure, which DFT may not use (28 atoms): 13 s on 4 vCPUs (AMD EPYC).", "The learned potential PET-OMat, screening and relaxations of candidate slabs, 4 runs: from 61 s (at most 96 atoms, 1 face) to 5.6 min (at most 96 atoms, 9 faces) on 16 vCPUs, summing to 13 min.", "r²SCAN+U relaxation in a fixed cell, 7 runs (spin-polarised, cell with vacuum): from 22 s (28 atoms, 12 k-points, 5 steps) to 4.0 min (84 atoms, 10 k-points, 8 steps) on 16 vCPUs (AMD EPYC), summing to 14 min.", "r²SCAN+U single point, 3 runs (28 atoms, spin-polarised): from 26 s (48 k-points) to 1.8 min (16 k-points, cell with vacuum) on 4 vCPUs, summing to 2.9 min.", "r²SCAN+U single point, 10 runs (spin-polarised): from 15 s (28 atoms, 32 k-points) to 3.4 min (84 atoms, 18 k-points, cell with vacuum) on 16 vCPUs, summing to 11 min.", "r²SCAN+U single point with band energies, 3 runs (bands at 22 k-points, spin-polarised, cell with vacuum): from 1.9 min (56 atoms, 16 k-points) to 6.1 min (84 atoms, 18 k-points) on 16 vCPUs (AMD EPYC), summing to 12 min.", "r²SCAN+U single point with band energies (28 atoms, 24 k-points, bands at 1 k-point, spin-polarised): 28 s on 4 vCPUs (AMD EPYC).", "HSE06 single point with band energies (28 atoms, 24 k-points, bands at 1 k-point, spin-polarised): 65 s on 16 vCPUs (AMD EPYC).", "HSE06 single point, 2 runs (spin-polarised, cell with vacuum): 59 s (28 atoms, 6 k-points) and 2.2 min (56 atoms, 3 k-points) on 16 vCPUs (AMD EPYC).", "Together these used 15 vCPU-hours.", "These runs were for 4 cuts of its faces together."]}}